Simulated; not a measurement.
{"formula": "Na6Mo10O33", "space_group": "P-1", "property": "band gap", "method": {"name": "HSE06, without phonons or spin–orbit coupling, but for the values that name the coupling", "program": "dft"}, "notes": ["HSE06's band edges were sought on its k-mesh, at points where the ground state's bands lie at or near their edges, and where its own levels pointed to a narrower gap. So a place that symmetry doesn't fix is usually taken from those bands, and is only rough.", "Coordinates of k are in the reciprocal axes of the conventional cell."], "caution": "The crystal's structure or ground state is in some doubt; see the notes after the results.", "values": {"band_gap_eV": 4.39, "gap_type": "indirect", "valence_top_at": "zone-boundary point k = (0, 0, 0.5)", "conduction_bottom_at": "near k = (0.54, 0.42, 0.51)", "least_direct_gap_eV": 4.51, "least_direct_gap_at": "zone-boundary point k = (0.5, 0, 0)", "band_gap_with_spin_orbit_eV": 4.37}, "structure": {"cell": {"a": 7.547, "b": 8.14, "c": 12.348, "alpha": 70.8, "beta": 70.85, "gamma": 80.2}, "sites": [["Na", "2i", 0.1247, 0.8699, 0.7558], ["Na", "2i", 0.3728, 0.5453, 0.2481], ["Na", "2i", 0.39, 0.1432, 0.2153], ["Mo", "2i", 0.0481, 0.2695, 0.5054], ["Mo", "2i", 0.1716, 0.4258, 0.6832], ["Mo", "2i", 0.2133, 0.1109, 0.9802], ["Mo", "2i", 0.2224, 0.5196, 0.9672], ["Mo", "2i", 0.451, 0.734, 0.4884], ["O", "1a", 0, 0, 0], ["O", "2i", 0.0185, 0.0642, 0.5997], ["O", "2i", 0.0108, 0.3466, 0.0085], ["O", "2i", 0.0347, 0.5803, 0.3746], ["O", "2i", 0.0954, 0.5736, 0.7639], ["O", "2i", 0.1855, 0.2498, 0.3677], ["O", "2i", 0.1707, 0.224, 0.7917], ["O", "2i", 0.1949, 0.6635, 0.5173], ["O", "2i", 0.1966, 0.0628, 0.1299], ["O", "2i", 0.2894, 0.4923, 0.0922], ["O", "2i", 0.2836, 0.309, 0.5342], ["O", "2i", 0.3578, 0.6744, 0.8497], ["O", "2i", 0.3509, 0.321, 0.9166], ["O", "2i", 0.3893, 0.972, 0.9269], ["O", "2i", 0.393, 0.8434, 0.5926], ["O", "2i", 0.4448, 0.887, 0.3563], ["O", "2i", 0.4321, 0.4711, 0.62]], "relaxed_in": "r²SCAN", "starting_structure": "a measured one from the Crystallography Open Database"}, "ground_state": {"method": "r²SCAN", "program": "dft", "energy_above_hull_meV_per_atom": 17, "band_gap_eV": 3.35, "magnetic_order": "none"}, "notes_on_the_results": {"notes": ["The gap with spin–orbit coupling is HSE06's, less the 0.02 eV that the coupling takes from the gap in r²SCAN on this structure.", "The remaining notes are on the crystal's structure and ground state.", "The crystal's relaxation moved far from the starting structure."], "on_the_method": {"known_error": "In our tests on 35 oxides of early transition metals to which it gave over 4 eV, HSE06's gap was always wider than the measured one, mostly an edge of absorption, by 1.0 eV on average."}}, "run_times": {"this_property": ["HSE06 single point with band energies (49 atoms, 12 k-points, bands at 9 k-points): 59 s on 32 vCPUs (AMD EPYC).", "r²SCAN+SOC single point with band energies (49 atoms, 18 k-points, with a search for the band edges over many further k-points): 46 s on 16 vCPUs (AMD EPYC).", "Together these used 44 vCPU-minutes.", "Of these, the runs added for a study of the band edges with spin–orbit coupling (methods run: r²SCAN+SOC) used 12 vCPU-minutes.", "A calculation may also rest on runs that weren't added for it."]}}